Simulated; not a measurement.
{"material": "amorphous As₄₉Te₃₀Se₂₁", "family": "selector and phase-change alloys", "design": {"base": "As", "second": "Te", "second_percent": 30, "third": "Se", "third_percent": 21, "fourth": null, "fourth_percent": 0}, "nominal_atomic_percent": {"As": 49.0, "Se": 21.0, "Te": 30.0}, "method": "One cell of this glass, which learned potentials quenched from the melt and DFT then relaxed. One cell's values scatter about the glass's. The melts were cooled under a load, which was chosen to bring six trial glasses near their measured densities. So fast a quench leaves more disorder than a real glass has, and the composition may really crystallise or unmix. VASP then calculated the cells in r²SCAN+rVV10 at one k-point, without spin. A cell counts as relaxed if no force is over 0.15 eV/Å. A learned potential proposes how the ions follow a strain or a field, and directions in which it slides are pinned. That can leave one cell's modulus a fifth too high. The moduli are Voigt's averages, an upper bound. Neighbours are counted within 0.4 Å of the sum of their covalent radii but not across four-membered rings, and their means are over the atoms. The mean bond length averages each kind of bond's median. The formation energy is from the elements' crystals and molecules, whose runs had their own cutoff and k-meshes, with no correction. The electrons' responses are plain r²SCAN's. The spectrum is of independent electrons on a finer mesh, with the empty bands raised by HSE06's shift. Tauc's line is fitted where α is 100,000 to 400,000 per cm. The index is at 1550 nm, from that spectrum alone. The index leaves out the defects' absorption, below the Tauc gap or under 0.25 eV in r²SCAN. A nearly gapless cell's index can be a fifth from the others'.", "check_against_measurements": {"summary": "Against measurements on chalcogenide films and glasses, this method's mean error, and its root-mean-square error in a change, were: density 3% low and 4% (32 cases, and 1 with no value); Young's modulus 14% low and 20% (32 cases); index 7% high and 11% (18 cases); dielectric constant κ 4% high and 24% (8 cases, and 2 with no value); Tauc gap 22% low and 29% (27 cases). Over amorphous materials of all sorts, they were 1% high and 2% for 50 bond lengths, and 1% high and 13% for 53 coordination numbers. Between like materials the Tauc gap did no better than predicting no change. There were too few cases to judge dielectric constant κ. No formation energy or thermal conductivity was compared.", "properties": {"density": {"bar": "met", "least_change_taken_as_resolved": "10%"}, "Young's modulus": {"bar": "missed, with an error in a change of 20%, against a bar of 13% and 44% for predicting no change", "least_change_taken_as_resolved": "22%"}, "refractive index": {"bar": "missed, with an error in a change of 11%, against a bar of 3.5% and 22% for predicting no change", "least_change_taken_as_resolved": "13%"}, "mean bond length": {"bar": "missed, with an error in a change of 2.7% among films, against a bar of 2% and 22% for predicting no change", "least_change_taken_as_resolved": "4%"}, "mean coordination number": {"bar": "missed, with an error in a change of 13% (15% among films), against a bar of 10% and 69% for predicting no change", "least_change_taken_as_resolved": "17%"}}, "failed": {"Tauc gap, between like materials": "an error in a change of 29%, against a bar of 9% and 24% for predicting no change"}}, "atoms_in_the_cell": {"As": 50, "Se": 21, "Te": 30}, "density_g_per_cm3": 4.974, "youngs_modulus_gpa": 17.788, "mean_coordination": 2.515, "mean_bond_length_angstrom": 2.551, "formation_energy_ev_per_atom": 0.074, "static_dielectric_constant": 19.165, "refractive_index": 3.753, "tauc_gap_ev": 0.819, "bulk_modulus_gpa": 14.267, "shear_modulus_gpa": 6.883, "electronic_dielectric_constant": 12.37, "hse06_gap_between_levels_at_gamma_ev": 1.004, "failures": [], "structure_from_the_learned_potential": {"cubic_cell_side_angstrom": 14.358, "positions_angstrom": {"As": [[3.41, 5.682, 7.776], [9.684, 1.275, 3.464], [3.278, 10.451, 0.928], [0.711, 12.64, 11.376], [13.022, 11.113, 11.179], [6.112, 12.979, 4.757], [10.313, 13.926, 12.333], [7.608, 4.098, 2.166], [4.019, 2.499, 1.543], [3.781, 11.856, 2.946], [9.776, 6.456, 4.364], [5.055, 0.542, 12.547], [6.357, 3.34, 10.269], [13.651, 3.83, 13.045], [9.416, 11.37, 5.512], [12.542, 1.665, 7.897], [9.12, 11.687, 9.502], [2.246, 13.717, 2.573], [14.353, 2.84, 4.516], [8.187, 8.148, 7.378], [14.295, 12.828, 2.68], [1.377, 5.397, 6.375], [11.382, 12.852, 5.161], [9.632, 6.568, 1.902], [7.977, 2.848, 4.28], [14.258, 6.972, 4.215], [10.061, 0.555, 5.778], [8.096, 13.338, 6.234], [1.208, 1.226, 13.981], [13.48, 5.097, 8.503], [0.864, 2.272, 11.794], [5.91, 0.897, 1.772], [0.488, 0.629, 5.564], [5.144, 11.552, 13.998], [8.988, 1.105, 9.042], [0.693, 3.339, 0.772], [2.765, 0.733, 4.603], [7.536, 13.448, 8.618], [2.873, 6.549, 0.72], [7.045, 5.869, 12.862], [6.797, 6.161, 6.738], [11.568, 8.117, 1.722], [3.945, 3.108, 9.723], [2.835, 9.226, 12.119], [13.254, 0.31, 13.881], [12.072, 11.762, 13.427], [10.19, 10.146, 13.681], [0.322, 8.254, 9.656], [13.667, 0.334, 11.435], [6.778, 7.932, 1.481]], "Se": [[7.632, 2.199, 0.736], [7.341, 8.165, 13.485], [7.387, 2.761, 8.199], [4.859, 10.531, 11.834], [11.162, 12.772, 2.763], [6.048, 1.463, 4.151], [0.581, 5.717, 10.251], [13.567, 2.154, 2.315], [0.828, 7.699, 0.295], [4.623, 6.989, 6.183], [4.195, 8.37, 1.833], [1.999, 5.767, 4.036], [0.76, 7.729, 6.587], [11.908, 2.297, 13.601], [10.306, 10.69, 7.641], [2.701, 8.881, 9.77], [3.581, 13.414, 13.759], [14.029, 8.955, 11.895], [7.375, 6.674, 4.437], [4.116, 3.383, 7.326], [7.413, 10.025, 2.219]], "Te": [[12.028, 7.27, 7.878], [11.251, 8.72, 4.284], [3.592, 6.669, 12.591], [5.069, 4.657, 2.54], [8.668, 13.366, 2.508], [11.974, 3.088, 5.669], [0.104, 11.175, 4.761], [6.309, 5.988, 10.234], [9.513, 6.439, 8.877], [13.164, 5.943, 1.57], [6.881, 9.303, 9.335], [0.069, 11.499, 0.329], [11.44, 6.8, 12.494], [8.351, 1.207, 11.582], [4.161, 13.723, 6.438], [10.101, 8.9, 11.333], [9.459, 4.812, 12.639], [0.805, 1.988, 7.817], [10.953, 4.295, 2.195], [5.026, 10.647, 7.749], [4.225, 2.967, 13.323], [11.853, 3.411, 9.723], [1.16, 12.649, 8.777], [8.548, 12.07, 12.914], [6.13, 10.22, 5.162], [2.867, 10.383, 4.901], [11.231, 13.308, 9.92], [13.822, 10.627, 8.162], [0.398, 9.058, 2.582], [3.949, 0.492, 10.111]]}}, "structure_relaxed_by_dft": {"cubic_cell_side_angstrom": 14.553, "positions_angstrom": {"As": [[3.722, 5.904, 8.09], [9.771, 1.175, 3.206], [3.25, 10.522, 1.082], [0.618, 13.247, 11.556], [13.155, 11.655, 11.7], [6.01, 12.93, 4.731], [10.406, 14.169, 12.417], [7.518, 3.933, 1.957], [3.829, 2.457, 1.705], [3.675, 11.873, 3.153], [10.071, 6.286, 4.604], [4.99, 0.404, 12.727], [6.542, 3.381, 10.519], [13.952, 4.135, 13.229], [9.492, 11.537, 5.543], [12.78, 1.533, 7.634], [9.114, 11.927, 9.496], [2.224, 13.758, 2.601], [0.112, 2.978, 4.328], [8.099, 8.375, 7.487], [14.42, 13.075, 3.01], [1.491, 5.676, 7.059], [11.463, 13.041, 5.023], [9.603, 6.899, 2.248], [8.136, 2.824, 4.096], [0.12, 6.802, 4.341], [10.166, 0.547, 5.559], [8.135, 13.521, 6.104], [1.24, 1.347, 13.981], [13.05, 5.182, 7.806], [0.872, 2.548, 11.858], [5.69, 0.785, 1.994], [0.616, 0.748, 5.369], [5.174, 11.663, 14.458], [8.985, 1.045, 9.073], [0.849, 3.444, 0.667], [2.936, 0.644, 4.519], [7.528, 13.607, 8.497], [2.965, 6.659, 1.105], [8.078, 5.591, 13.099], [6.892, 6.247, 7.033], [11.812, 8.258, 1.976], [4.055, 3.271, 10.124], [3.195, 9.293, 12.65], [13.376, 0.592, 13.848], [12.252, 12.358, 14.0], [10.51, 10.491, 14.045], [0.536, 8.719, 10.472], [13.738, 0.736, 11.412], [7.257, 7.73, 1.597]], "Se": [[7.348, 1.913, 0.709], [8.249, 7.838, 13.874], [7.485, 2.88, 8.386], [5.512, 10.042, 12.72], [11.134, 12.803, 2.629], [6.196, 1.477, 4.294], [0.453, 5.419, 9.223], [13.847, 2.304, 2.157], [0.93, 7.696, 0.457], [4.712, 6.778, 6.112], [4.424, 8.545, 1.765], [2.204, 5.926, 3.69], [0.797, 7.925, 6.515], [12.125, 2.666, 13.637], [10.42, 10.976, 7.69], [2.834, 9.466, 10.269], [3.513, 13.178, 13.449], [14.468, 9.744, 12.601], [7.682, 6.551, 4.749], [4.083, 3.5, 7.732], [7.744, 9.904, 2.195]], "Te": [[11.918, 7.541, 8.17], [11.551, 8.531, 4.654], [3.236, 6.692, 12.838], [5.04, 4.534, 2.679], [8.665, 13.447, 2.45], [12.2, 2.795, 5.338], [0.046, 11.457, 5.079], [6.654, 6.01, 10.824], [9.401, 6.813, 9.24], [12.843, 5.8, 1.812], [6.804, 9.643, 9.379], [14.537, 11.74, 0.684], [12.209, 7.357, 12.519], [8.42, 1.215, 11.642], [4.036, 13.616, 6.378], [10.643, 9.456, 11.633], [10.478, 5.233, 11.963], [0.822, 2.072, 7.636], [10.334, 4.632, 1.24], [4.75, 10.511, 7.659], [4.102, 2.821, 13.649], [11.774, 3.392, 9.221], [0.909, 12.753, 8.968], [8.747, 12.216, 13.065], [6.213, 10.308, 5.293], [2.561, 10.221, 4.869], [11.283, 13.514, 10.022], [13.897, 10.483, 8.851], [0.083, 8.892, 2.641], [3.906, 0.633, 10.316]]}}, "run_times": ["melt and quench on a learned NEP in LAMMPS, and an anneal on PET-MAD-S 1.6, 6 runs (99 to 101 atoms): 1,044 to 1,254 s each on 4 vCPUs (AMD EPYC).", "r²SCAN+rVV10 relaxation in VASP, 6 runs (99 to 101 atoms): 535 to 1,457 s each on 16 vCPUs (AMD EPYC, Intel Xeon).", "r²SCAN response to a field in VASP, 4 runs (99 to 101 atoms): 1,092 to 4,488 s each on 16 vCPUs (Intel Xeon).", "r²SCAN+rVV10 force constants in VASP, 3 runs (99 to 101 atoms): 426 to 686 s each on 16 vCPUs (AMD EPYC, Intel Xeon).", "r²SCAN+rVV10 elastic constants in VASP, 6 runs (99 to 101 atoms): 634 to 1,040 s each on 16 vCPUs (AMD EPYC, Intel Xeon).", "HSE06 levels in VASP, 4 runs (99 to 101 atoms): 149 to 290 s each on 16 vCPUs (AMD EPYC, Intel Xeon).", "r²SCAN optical spectrum in VASP, 4 runs (99 to 101 atoms): 434 to 657 s each on 16 vCPUs (AMD EPYC, Intel Xeon)."]}